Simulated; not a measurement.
{"formula": "Sr2CuAu3Sn4", "space_group": "P-4m2", "property": "orbital make-up of the electronic states", "method": {"name": "r²SCAN, with Löwdin's projections of the states", "program": "our DFT code", "known_error": "In our tests on 61 crystals, our DFT code and VASP agreed within 0.05 eV on a centre and 1 point on a share nine times in ten, but another choice of orbitals often changes a share by 10 to 60% of itself, and typically moves a centre by 0.1 eV, or by 0.3 for an early metal's d and 0.7 for a metal's p."}, "notes": ["Our DFT code projects the states on free atoms' orbitals, made orthogonal by Löwdin's method, and our own script averages over energy, so counts and shares are approximate.", "A shell's centre is the mean energy of the middle 80% of its filled states, over all its element's atoms, and its marks are the means around their 10% and 90% points. Its count includes its share of the bonds, so a formally empty shell has one too.", "Energies are from the Fermi level, and states are counted down to −12 eV, or −17 for Sn 5s and Sn 5p. A shell may have gaps between its marks, so its centre is a mean and needn't be a level. Weight in a distant band can pull a mark far out, and the centre too.", "Densities of states are of both spins, and are converged to about 5%, except beside narrow peaks and in dips. Those at the Fermi level are averaged over about 0.1 eV, so beside a steep edge they take in its tail.", "The rest of the states lies in shells that aren't named, such as most elements' outer s, or in no orbital, as between the atoms. Most metals' empty p shells aren't projected on, so their neighbours' counts and shares take in part of that weight.", "The empty d shell of Sr is projected on for the shares, and not for the counts.", "The d shell of Sr is wide enough to take in part of the neighbours' states, so its weight at the Fermi level can be too high.", "These states are calculated without spin–orbit coupling, which would split Au 5d and Sn 5p.", "The remaining notes are on the crystal's structure and ground state.", "r²SCAN puts grey tin, the reference for Sn, about 0.1 eV per atom too far below white tin, the metal (against the real difference in Mehl et al., arXiv:2010.07168). So a metal's formation energy can be about 0.1 eV too high for each Sn atom, as our fit to measured intermetallics also finds, with a wide scatter. That changes its energy above the hull only where elemental Sn is a competing phase."], "structure": {"cell": {"a": 4.635, "c": 11.397}, "sites": [["Sr", "2g", 0, 0.5, 0.2379], ["Cu", "1a", 0, 0, 0], ["Au", "1b", 0.5, 0.5, 0], ["Au", "2g", 0, 0.5, 0.642], ["Sn", "1c", 0.5, 0.5, 0.5], ["Sn", "1d", 0, 0, 0.5], ["Sn", "2g", 0, 0.5, 0.8779]], "relaxed_in": "r²SCAN", "starting_structure": "a calculated one from the Alexandria database"}, "values": {"filled_shells": {"Cu 3d": {"electrons_per_atom": 9.8, "centre_eV": -2.9, "lower_mark_eV": -3.3, "upper_mark_eV": -2.2}, "Au 5d": {"electrons_per_atom": 9.7, "centre_eV": -5.07, "lower_mark_eV": -5.9, "upper_mark_eV": -3.7}, "Sn 5s": {"electrons_per_atom": 1.6, "centre_eV": -7.39, "lower_mark_eV": -9.7, "upper_mark_eV": -2.1}, "Sn 5p": {"electrons_per_atom": 3.2, "centre_eV": -2.92, "lower_mark_eV": -6.3, "upper_mark_eV": -0.5}}, "states_at_the_fermi_level_per_eV_per_atom": 0.35, "mean_states_per_eV_per_atom_in_ranges_from_the_fermi_level": {"−1.5 to 0 eV": 0.46, "−0.3 to 0 eV": 0.41, "0 to 0.3 eV": 0.34, "0 to 1.5 eV": 0.29}, "shares_at_the_fermi_level_percent": {"Sn 5p": 53, "Sr 4d": 18, "Au 5d": 8, "Sn 5s": 7, "Cu 3d": 3, "the rest": 11}, "states_at_the_fermi_level_per_eV_per_atom_of_its_element": {"Sr 4d": 0.32, "Cu 3d": 0.12, "Au 5d": 0.094, "Sn 5s": 0.065, "Sn 5p": 0.46}}, "ground_state": {"method": "r²SCAN", "program": "our DFT code", "energy_above_hull_meV_per_atom": 12, "magnetic_order": "none"}, "notes_on_the_results": {"notes": ["Within 1.5 eV of the Fermi level the density of states, per eV and atom and averaged over about 0.1 eV, is highest (0.55) at −1.10 eV. Within 1.5 eV of the Fermi level it is lowest (0.17) at +1.20 eV."]}, "run_times": {"this_property": ["Our DFT code, r²SCAN single point with density of states, 2 runs (10 atoms, 192 k-points, 1,176-point k-mesh for the density of states): 38 to 45 s each on 16 vCPUs (AMD EPYC).", "Of these, the runs added for the analysis of the shells (methods run: r²SCAN) used 10 vCPU-minutes.", "Of these, the runs added for the analysis of the Fermi level (methods run: r²SCAN) used 12 vCPU-minutes.", "A calculation may also rest on runs that weren't added for it."]}}